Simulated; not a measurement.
{"formula": "VZn2", "space_group": "I4/mmm", "property": "electric field gradients and quadrupole couplings", "method": {"name": "r²SCAN", "program": "dft", "known_error": "In our tests on 74 crystals, none a known magnet or with a U, 83 quadrupole couplings lay typically 10% from the measured ones, but small ones can be far off, and in four salts with nearly degenerate d orbitals Fe's Mössbauer splittings were mostly 1.6 to 3 times too large."}, "notes": ["The gradients are for atoms at rest. Vzz is the tensor's principal value of largest size. A coupling is the size of eQVzz/h, for the isotope's tabulated quadrupole moment Q (Stone, IAEA, INDC(NDS)-0833, 2021).", "The gradients are those of the magnetic state, whose order, uneven filling of the orbitals or slight distortion can give a site a gradient or an asymmetry that the structure's symmetry forbids. Where it makes a site's atoms differ, the largest is given. An NQR line leaves out the hyperfine field of that order, which would split it.", "The remaining notes are on the crystal's structure and ground state.", "r²SCAN's large moments on V made several metals' volumes over 5% too large in our tests."], "caution": "Some of these results are doubtful; see the notes after them.", "values": {"sites": {"V": {"Vzz_1e21_V_per_m2": -0.65, "asymmetry": 0.06, "Vzz_axis": "along c", "isotope": "51V", "quadrupole_coupling_size_MHz": 0.819, "highest_NQR_line_MHz": 0.175}, "Zn": {"Vzz_1e21_V_per_m2": -2.8, "asymmetry": 0.13, "isotope": "67Zn", "quadrupole_coupling_size_MHz": 8.25, "highest_NQR_line_MHz": 2.47}}}, "structure": {"cell": {"a": 2.627, "c": 12.012}, "sites": [["V", "2a", 0, 0, 0], ["Zn", "4e", 0, 0, 0.3327]], "relaxed_in": "r²SCAN", "starting_structure": "a calculated one from the Alexandria database"}, "ground_state": {"method": "r²SCAN", "program": "dft", "energy_above_hull_meV_per_atom": 0, "magnetic_order": "antiferromagnetic"}, "notes_on_the_results": {"notes": ["At V, a coarser mesh of k-points changes the gradient by 22%.", "By Löwdin's projections, V's d orbitals hold 4.21 electrons, and dxy + dx²−y² − (dxz + dyz)/2 − dz² is −0.09, with z along the axis of Vzz. These counts move charge from anions to cations, so they compare only between sites with like neighbours, and to about 0.03 electron. A positive imbalance makes Vzz more positive, but uneven p orbitals, which aren't counted, often outweigh it.", "At Zn, a coarser mesh of k-points may change the gradient by up to a quarter, or by 0.04 × 10²¹ V/m² where it is small.", "The remaining notes are on the crystal's structure and ground state.", "Only some starts reach its moments, and DFT often gives such a metal moments that the real one lacks, so this one's may not be real.", "In its magnetic order, a distortion strains the crystal by up to 1.0%, which is averaged out in the structure that is given."]}, "run_times": {"this_property": ["r²SCAN single point with electric field gradients, 2 runs (6 atoms, spin-polarised): 38 s (2,304 k-points) and 71 s (4,800 k-points) on 16 vCPUs (AMD EPYC).", "r²SCAN single point (6 atoms, 1,080 k-points, spin-polarised): 69 s on 4 vCPUs (AMD EPYC).", "Together these used 34 vCPU-minutes."]}}